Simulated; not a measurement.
{"formula": "Rh5SnAs", "space_group": "P4/mmm", "property": "relaxed structure and formation energy", "method": {"name": "r²SCAN", "program": "dft", "known_error": "On alloys and other crystals with few anions or none in our tests, it missed measured formation enthalpies by 0.05 eV per atom and volumes by 1.5% on average. Its competing phases and elements may have used any of our builds. Put on one zero, their energies agreed within 0.13 meV per atom in nine of ten, but about one magnetic run in fifty ended in another state."}, "notes": ["A learned potential took the relaxation's first steps, and DFT finished it. No distortion of lower symmetry was looked for, except any that an order of spins or orbitals brings, so the crystal may be unstable against one.", "The values with spin–orbit coupling rest on a further run, with no atom moved. All the others leave it out.", "The hull is built from a list of measured and predicted phases of these elements, in the same method. Most of those were relaxed by a learned potential and then loosely by DFT, which in a few left the potential's cell as it was.", "In our tests the cohesive energies of 22 transition metals missed by 0.4 eV per atom on average, and a compound carries its elements' errors in proportion.", "The states at the Fermi level are averaged over about 0.1 eV.", "A label such as Rh1 counts that element's sites, in the structure's order.", "The formation energy is relative to fcc Rh, grey Sn and black As (not its usual form).", "Our list of phases has no other structure of this formula, so none was compared.", "r²SCAN puts grey tin, the reference for Sn, about 0.1 eV per atom too far below white tin, the metal (against the real difference in Mehl et al., arXiv:2010.07168). So a metal's formation energy can be about 0.1 eV too high for each Sn atom, as our fit to measured intermetallics also finds, with a wide scatter. That changes its energy above the hull only where elemental Sn is a competing phase."], "values": {"formation_energy_eV_per_atom": -0.314, "energy_above_hull_meV_per_atom": 76, "cohesive_energy_eV_per_atom": 5.08, "band_gap_eV": 0.0, "states_at_fermi_level_per_eV_per_atom": 0.89, "unenhanced_sommerfeld_coefficient_mJ_per_K2_per_mol_of_atoms": 2.1, "density_g_per_cm3": 10.99, "volume_Å3_per_atom": 15.28, "magnetic_order": "none", "formation_energy_with_spin_orbit_eV_per_atom": -0.311, "band_gap_with_spin_orbit_eV": 0.0, "states_at_fermi_level_with_spin_orbit_per_eV_per_atom": 0.86, "dimensions_of_bonding": 3, "is_polar": false, "nearest_neighbours_Å": {"Rh–As": 2.46, "Rh–Rh": 2.76, "Rh–Sn": 2.76}, "neighbours": {"Rh1": "8 Rh at 2.76 Å and 4 Sn at 2.84 Å [cuboctahedron]", "Rh2": "2 As at 2.46 Å (110° apart), 7 Rh (2 at 2.76, 1 at 2.83 and 4 at 2.84 Å) and 2 Sn at 2.76 Å", "Sn": "12 Rh (8 at 2.76 and 4 at 2.84 Å) [cuboctahedron]", "As": "8 Rh at 2.46 Å [AsRh₈ cube]"}, "lowest_mixture_of_other_formulas": [{"formula": "Rh3Sn", "space_group": "I4/mmm", "share_of_atoms": 0.571, "formation_energy_eV_per_atom": -0.289, "structure_is_from": "our own calculations"}, {"formula": "Rh2As", "space_group": "Fm-3m", "share_of_atoms": 0.429, "formation_energy_eV_per_atom": -0.525, "structure_is_from": "the Materials Project"}], "energy_above_that_mixture_meV_per_atom": 76}, "structure": {"cell": {"a": 4.02, "c": 6.619}, "sites": [["Rh", "1a", 0, 0, 0], ["Rh", "4i", 0, 0.5, 0.286], ["Sn", "1c", 0.5, 0.5, 0], ["As", "1b", 0, 0, 0.5]], "relaxed_in": "r²SCAN", "before_relaxation": {"source": "a calculated one from the Open Quantum Materials Database", "space_group": "P4/mmm", "cell": {"a": 4.056, "c": 6.702}, "sites": [["Rh", "1a", 0, 0, 0], ["Rh", "4i", 0, 0.5, 0.2869], ["Sn", "1c", 0.5, 0.5, 0], ["As", "1b", 0, 0, 0.5]]}}, "notes_on_the_results": {"notes": ["No lower state came from starting with parallel or opposed spins."]}, "run_times": {"relaxation_and_ground_state": ["The learned potential PET-MAD, first guess at the structure, which DFT may not use (7 atoms): 16 s on 4 vCPUs (Intel Xeon).", "r²SCAN single point, 11 runs: from 6 s (7 atoms, 294 k-points, light settings) to 54 s (14 atoms, 144 k-points, spin-polarised, light settings) on 4 vCPUs (Intel Xeon), summing to 4.0 min.", "r²SCAN relaxation (7 atoms, 384 k-points, 4 steps): 19 s on 4 vCPUs (Intel Xeon).", "r²SCAN relaxation (7 atoms, 810 k-points, 4 steps): 13 s on 16 vCPUs (Intel Xeon).", "r²SCAN single point with band energies (7 atoms, 392 k-points, bands at 193 k-points): 13 s on 4 vCPUs (Intel Xeon).", "r²SCAN single point with density of states (7 atoms, 245 k-points, 1,960-point k-mesh for the density of states): 12 s on 4 vCPUs (Intel Xeon).", "r²SCAN+SOC single point with density of states (7 atoms, 245 k-points, 1,960-point k-mesh for the density of states): 18 s on 16 vCPUs (Intel Xeon).", "Together these used 28 vCPU-minutes."]}}